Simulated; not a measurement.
{"formula": "K2Si2O5", "space_group": "Cc", "property": "point defect", "of": {"defect": "B on Si's site", "site": ["Si", "4a", 0.3416, 0.4823, 0.6433]}, "method": {"name": "r²SCAN supercell at one k-point, searched from several starting structures in PBEsol, corrected for its size, and set against HSE06's band edges", "program": "VASP 6.6.1, with our DFT code for the band edges and the permittivity, and pydefect 0.10.1 for the correction", "known_error": "Twenty-four acceptors' levels were 0.26 eV from measured ones on average, and mostly too deep; formation energies were 0.5 eV off for Schottky and Frenkel pairs, nearly all in halides, and a like calculation of neutral oxygen vacancies was 0.8 eV off."}, "notes": ["The remaining notes are on the crystal's structure and ground state.", "The gap in r²SCAN is typically 20 to 30% too narrow, by our tests."], "caution": "Some of these results are doubtful; see the notes after them.", "structure": {"cell": {"a": 16.445, "b": 11.258, "c": 9.958, "beta": 116.19}, "sites": [["K", "4a", 0, 0.015, 0], ["K", "4a", 0.0221, 0.2366, 0.7626], ["K", "4a", 0.0611, 0.4768, 0.9441], ["K", "4a", 0.1587, 0.2236, 0.6012], ["K", "4a", 0.3106, 0.2318, -0.0035], ["K", "4a", 0.363, 0.2413, 0.4082], ["Si", "4a", 0.1046, 0.2713, 0.2158], ["Si", "4a", 0.2007, 0.0269, 0.3541], ["Si", "4a", 0.2205, 0.4839, 0.8026], ["Si", "4a", 0.3284, 0.0175, 0.7001], ["Si", "4a", 0.3416, 0.4823, 0.6433], ["Si", "4a", 0.446, 0.2525, 0.8028], ["O", "4a", 0.0404, 0.298, 0.3023], ["O", "4a", 0.047, 0.2432, 0.0455], ["O", "4a", 0.1199, 0.058, 0.7625], ["O", "4a", 0.1614, 0.3804, 0.8191], ["O", "4a", 0.1658, 0.3915, 0.2402], ["O", "4a", 0.1791, 0.1705, 0.3202], ["O", "4a", 0.2374, 0.015, 0.5372], ["O", "4a", 0.2557, 0.4411, 0.677], ["O", "4a", 0.2907, 0.0039, 0.828], ["O", "4a", 0.3086, 0.4815, 0.4605], ["O", "4a", 0.3647, 0.1558, 0.7126], ["O", "4a", 0.3818, 0.3959, 0.22], ["O", "4a", 0.4004, 0.0818, 0.2235], ["O", "4a", 0.4155, 0.3716, 0.6954], ["O", "4a", 0.4641, 0.2762, 0.9689]], "relaxed_in": "r²SCAN", "starting_structure": "a measured one from the Crystallography Open Database"}, "values": {"host_band_gap_eV": 6.17, "stable_charges": [1, 0, -1], "transition_levels": [{"charges": "+1/0", "above_valence_band_eV": 0.34, "below_conduction_band_eV": 5.83}, {"charges": "0/-1", "above_valence_band_eV": 2.19, "below_conduction_band_eV": 3.98}], "formation_energy_with_fermi_level_at_valence_band_top_eV": {"+1": 1.35, "0": 1.69, "-1": 3.88}, "formation_energy_with_fermi_level_in_mid_gap_eV": 0.8, "growth_for_these_energies": {"favours_the_defect": "most", "chemical_potentials_from_elements_at_0_K_eV": {"B": -5.24, "Si": -7.12}, "in_equilibrium_with": ["O₂ gas at 1000 K and 1 bar", "solid KBO₂ from the Materials Project"]}, "unpaired_electrons": {"+1": 0, "0": 1, "-1": 0}, "capture_of_a_carrier": {"charge_before": 0, "captures": "electron", "zero_phonon_line_eV": 3.98, "relaxation_energy_eV": 1.62, "mean_phonon_energy_meV": 88, "huang_rhys_factor": 18.4, "classical_barrier_to_nonradiative_capture_eV": 0.85, "emission_peak_if_radiative_eV": 2.35, "emission_width_at_300_K_eV": 0.92}}, "ground_state": {"method": "r²SCAN", "program": "our DFT code", "energy_above_hull_meV_per_atom": 0, "magnetic_order": "none"}, "notes_on_the_results": {"notes": ["Charges from +1 to −1 were calculated, in a supercell of 54 atoms whose images lie 10.0 Å apart. There, at one mean-value k-point, away from Γ, VASP relaxed 14 defect structures with PBEsol, and then, with r²SCAN, the best at each charge that the defect held. A relaxation stops, often at its first step in the second functional, once it is predicted to gain under 4 meV more in the first or 8 meV in the second, and that gain is counted. One that runs out of steps may have up to 50 meV left. The size correction (after Kumagai and Oba) uses a static permittivity of 5.5 to 7.3 by axis. Of three sites it is on the one that is lowest at a charge of −1, by 0.04 and 0.19 eV in PBEsol. Its other charges were started only there, and on another site its levels may differ. Of the six sites that Si has, only three were calculated.", "Aligned by the mean electrostatic potential, HSE06's valence-band top lies 0.81 eV below r²SCAN's, and its conduction-band bottom 0.27 eV above r²SCAN's, whose gap is 5.09 eV with the supercell's settings. Unless it is said below, a deep level stays put while those edges move, so its depth changes by that edge's shift.", "At a charge of −1, it has 4 O at 1.37 to 1.58 Å, where Si had 4 O at 1.57 to 1.66 Å. At a charge of 0, with one unpaired electron and 71% of the atoms' spin on one O, it has 4 O at 1.44 to 1.50 Å, where Si had 4 O at 1.57 to 1.66 Å. At a charge of +1, it has 3 O at 1.36 to 1.44 Å, where Si had 4 O at 1.57 to 1.66 Å (of which 1 O is now 1.97 Å away), and lies 0.5 Å off the site, and one O atom has moved 1.5 Å off its site, and two O have formed a bond of 1.49 Å.", "At a charge of 0 the defect can capture an electron from the conduction-band bottom, which frees 3.98 eV. The atoms then move, by 3.0 amu^½ Å in mass-weighted distance, and give 1.62 eV to phonons, so the emission peaks at 2.35 eV. Of that relaxation, 0.55 eV is the correction for the cell's size, mostly for the ions' polarisation beyond it. The motion and its forces are only those within the cell. By the forces that set off that motion, the phonons' mean energy is 88 meV, and so the Huang–Rhys factor is 18. That makes the band 0.89 eV wide at half its height in the cold, and 0.92 eV at 300 K. The two states' parabolas cross 0.85 eV up, which is the classical barrier to capture without light. Any error in HSE06's gap passes into these energies. Stiff modes rule the phonons' mean energy, so the Huang–Rhys factor is a lower bound. In our tests in GaN, this method's emission peaks were 0.15 to 0.9 eV too low.", "O₂ is taken as no richer than at 1000 K and 1 bar, and all else is at 0 K. With the Fermi level less than 2.29 eV below the conduction-band bottom its energy is below zero, so it would form until it had pushed the Fermi level back.", "The level (+1/0) lies inside r²SCAN's own valence band, and would leave the gap if it moved with that edge to HSE06's. By this method, the last hole at a charge of +1 is bound hardly more deeply, if at all, than one that traps itself in the perfect crystal, which gains 1.23 eV with its self-interaction avoided. So it may belong or pass to the host, and that charge may not be stable. This B has no valence electron left to give once the defect's charge is −1, so at +1 the further holes are on the host's atoms. Only the nearest neighbours are listed, so longer bonds may be left out. HSE06 often makes so wide a gap too narrow, by a few tenths of an eV or, in the widest, by over 2 eV, so levels may lie further from one edge or both than is given, and one just inside the true gap may be missed. The edges' error also passes into the formation energies of charged states, and of those with a shallow or localised carrier.", "Another form of this crystal is 4 meV per atom lower, so this one may be unstable to a distortion that this supercell can't hold."]}, "run_times": {"this_property": ["Our DFT code, r²SCAN single point (54 atoms, 12 k-points): 25 s on 16 vCPUs (Intel Xeon).", "Our DFT code, HSE06 single point (54 atoms, 9 k-points): 2.9 min on 32 vCPUs (Intel Xeon).", "Our DFT code, r²SCAN single point with band energies (54 atoms, 3×3×3 k-mesh, bands at 4 k-points): 20 s on 16 vCPUs (Intel Xeon).", "Our DFT code, r²SCAN DFPT Γ-point phonons, permittivity and Born charges with their ground state (54 atoms, 12 k-points, further k-points of its own for the field's response): 6.5 min on 16 vCPUs (Intel Xeon).", "pydefect, finite-size charge corrections, 15 runs: 2 to 4 s each on 4 vCPUs, summing to 37 s.", "Its runs, timed or not, include those on the perfect crystal, and any on an element, but not those behind its hull of competing phases."]}}